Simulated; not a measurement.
{"formula": "CrH", "space_group": "P6_3/mmc", "property": "the elastic constants, and the bulk, shear and Young's moduli", "method": {"name": "small strains, starting from the crystal as relaxed in RPBE", "program": "our DFT code", "run_in": "RPBE", "as_run": ["Our DFT code strained the relaxed crystal, in RPBE."], "in_general": "The cell is strained slightly along each independent direction, its atoms are relaxed, and the elastic constants are read from the stresses, in the ground state's own method and magnetic order. The moduli are Hill's means for a dense polycrystal at 0 K. They say how a perfect crystal gives at first, and nothing of when it yields or breaks. Our DFT code, VASP or ABINIT gives the forces and stresses, and our own scripts fit the constants to them. Outside our DFT code they also relax the atoms, and they correct VASP's stress for its cutoff."}, "notes": ["Our DFT code strained the relaxed crystal, in RPBE."], "values": {"bulk_modulus_in_GPa": 236, "shear_modulus_in_GPa": 153, "Young's_modulus_in_GPa": 378}, "structure": {"cell": {"a": 2.69, "c": 4.371}, "sites": [["Cr", "2c", "1/3", "2/3", 0.25], ["H", "2a", 0, 0, 0]], "relaxed_in": "RPBE", "starting_structure": "a calculated one from the Alexandria database"}, "notes_on_the_results": {"notes": ["Elastic constants in GPa (atoms relaxed under strains of about 2%, x along a and y in the plane of a and b): C₁₁ = 413, C₁₂ = 158, C₁₃ = 133, C₃₃ = 447, C₄₄ = 182.", "A polycrystal, by Hill's mean: bulk modulus 236 GPa, shear modulus 153 GPa, Young's modulus 378 GPa, Poisson's ratio 0.23."]}, "run_times": {"this_calculation": ["Our DFT code, RPBE relaxation in a fixed cell for the elastic constants, 3 runs (4 atoms, 12,393 k-points): from 4 s (1 step) to 30 s (3 steps) on 16 vCPUs, summing to 44 s.", "Our DFT code, RPBE relaxation in a fixed cell for the elastic constants (4 atoms, 12,393 k-points, 1 step): 3 s on 4 vCPUs (AMD EPYC).", "Together these used 12 vCPU-minutes."]}}